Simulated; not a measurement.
{"formula": "CsPaSe2Cl", "space_group": "P2_1/m", "property": "electric field gradients and quadrupole couplings", "method": {"name": "r²SCAN+rVV10", "program": "dft", "known_error": "In our tests on 74 crystals, none a known magnet or with a U, 83 quadrupole couplings lay typically 10% from the measured ones, but small ones can be far off, and in four salts with nearly degenerate d orbitals Fe's Mössbauer splittings were mostly 1.6 to 3 times too large."}, "notes": ["The gradients are for atoms at rest. Vzz is the tensor's principal value of largest size. A coupling is the size of eQVzz/h, for the isotope's tabulated quadrupole moment Q (Stone, IAEA, INDC(NDS)-0833, 2021). A site's number counts its element's sites in the structure's order.", "Spin–orbit coupling is left out, which can move the gradients at and beside Pa. In our tests it moved some heavy elements' by next to nothing, and Bi's in Bi₂Se₃ by over half.", "The gradients are those of the magnetic state, whose order, uneven filling of the orbitals or slight distortion can give a site a gradient or an asymmetry that the structure's symmetry forbids. Where it makes a site's atoms differ, the largest is given. An NQR line leaves out the hyperfine field of that order, which would split it.", "The remaining notes are on the crystal's structure and ground state.", "Few compounds of Pa have been made, so a missing competing phase is likelier than usual.", "A partly filled 5f shell has several states in r²SCAN, and a calculation can end in one that is up to 0.1 eV per atom above the lowest, with another gap and another ranking of the magnetic orders.", "r²SCAN puts the filled 5f levels of protactinium too high and the empty ones too low, so the real gap may be much wider than r²SCAN's.", "With spin–orbit coupling a gap in r²SCAN+rVV10 is usually too narrow, so it needn't be nearer the real one than the gap without.", "r²SCAN+rVV10 can choose the wrong magnetic order, or give one to a crystal that really has none."], "caution": "The crystal's structure or ground state is in some doubt; see the notes after the results.", "structure": {"cell": {"a": 9.139, "b": 4.256, "c": 9.489, "beta": 102.68}, "sites": [["Cs", "2e", 0.1799, 0.25, 0.2899], ["Pa", "2e", 0.6794, 0.25, 0.1424], ["Se", "2e", 0.1338, 0.25, 0.8967], ["Se", "2e", 0.5342, 0.25, 0.8349], ["Cl", "2e", 0.7939, 0.25, 0.4251]], "relaxed_in": "r²SCAN+rVV10", "starting_structure": "a calculated one from the Alexandria database"}, "values": {"sites": {"Cs": {"Vzz_1e21_V_per_m2": -6.53, "asymmetry": 0.69, "isotope": "133Cs", "quadrupole_coupling_size_MHz": 0.541, "highest_NQR_line_MHz": 0.11}, "Pa": {"Vzz_1e21_V_per_m2": null}, "Se1": {"Vzz_1e21_V_per_m2": 1.05, "asymmetry": 0.02}, "Se2": {"Vzz_1e21_V_per_m2": -1.21, "asymmetry": 0.4}, "Cl": {"Vzz_1e21_V_per_m2": 3.19, "asymmetry": 0.61, "Vzz_axis": "towards a neighbouring Pa", "isotope": "35Cl", "quadrupole_coupling_size_MHz": 6.31, "highest_NQR_line_MHz": 3.34}}}, "ground_state": {"method": "r²SCAN+rVV10", "program": "dft", "energy_above_hull_meV_per_atom": 45, "magnetic_order": "antiferromagnetic", "kind_of_order_is_decided_in_this_method": false}, "notes_on_the_results": {"notes": ["In 10²¹ V/m², Vzz comes out as +11.5 (asymmetry 0.55) at Pa. That isn't given as a value, since the f shell may be partly filled, and this calculation can't be relied on for which of its orbitals are filled.", "By Löwdin's projections, Cl's p orbital along the axis of Vzz holds 1.72 electrons, and the two across it 1.82 each on average. These counts move charge from anions to cations, so they compare only between sites with like neighbours, and to about 0.03 electron. In our tests an imbalance of under 0.2 electron followed the gradient poorly.", "The remaining notes are on the crystal's structure and ground state.", "The crystal's relaxation moved far from the starting structure.", "The ground state's moments on protactinium are the spins alone, without the orbital moments that spin–orbit coupling brings. The real moments on protactinium, and their order, may be quite different, or they may vanish.", "The magnetic order is undecided, since the lowest states are too close to rank with confidence.", "The gap depends on the order: in r²SCAN+rVV10 and on the same k-points, another state, with a net moment of 1.0 μB per formula unit, has a gap that is 0.11 eV narrower."]}, "run_times": {"this_property": ["r²SCAN+rVV10 single point with electric field gradients (20 atoms, 60 k-points, spin-polarised): 3.5 min on 16 vCPUs (Intel Xeon).", "r²SCAN+rVV10 single point (20 atoms, 60 k-points, spin-polarised): 3.4 min on 16 vCPUs (Intel Xeon).", "Together these used 1.8 vCPU-hours."]}}